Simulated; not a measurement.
{"formula": "VO2F", "space_group": "P3_1", "property": "band gap", "method": {"name": "HSE06, without phonons or spin–orbit coupling, but for the values that name the coupling", "program": "dft", "known_error": "In our tests on 25 oxides of early transition metals to which it gave 2 to 4 eV, HSE06 missed the measured gap, mostly an edge of absorption, by 0.4 eV on average, and was usually too wide."}, "structure": {"cell": {"a": 5.155, "c": 12.752}, "sites": [["V", "3a", 0.0075, 0.3829, 0], ["V", "3a", 0.0279, 0.2927, 0.5003], ["O", "3a", 0.0132, 0.7699, 0.2556], ["O", "3a", 0.0939, 0.0879, 0.0899], ["O", "3a", 0.2334, 0.654, 0.0848], ["O", "3a", 0.4457, 0.3372, 0.2544], ["F", "3a", 0.0939, 0.6848, 0.585], ["F", "3a", 0.5584, 0.3276, 0.7543]], "relaxed_in": "r²SCAN", "starting_structure": "a calculated one from the Materials Project"}, "values": {"band_gap_eV": 3.49, "gap_type": "direct", "valence_top_at": "Γ", "conduction_bottom_at": "Γ", "least_direct_gap_eV": 3.49, "band_gap_with_spin_orbit_eV": 3.48}, "ground_state": {"method": "r²SCAN", "program": "dft", "energy_above_hull_meV_per_atom": 16, "band_gap_eV": 2.39, "magnetic_order": "none"}, "notes_on_the_results": {"notes": ["The valence bands are as high at L, to within 0.01 eV.", "The gap with spin–orbit coupling is HSE06's, less the 0.01 eV that the coupling takes from the gap in r²SCAN on this structure.", "The remaining notes are on the crystal's structure and ground state.", "Another structure of this formula, one from the Materials Project in space group Cc, lies 12 meV per atom below the crystal."]}, "run_times": {"this_property": ["HSE06 single point with band energies (24 atoms, 50 k-points, bands at 6 k-points): 1.8 min on 16 vCPUs (Intel Xeon).", "r²SCAN+SOC single point with band energies (24 atoms, 50 k-points, with a search for the band edges over many further k-points): 62 s on 16 vCPUs (Intel Xeon).", "Together these used 46 vCPU-minutes.", "Of these, the runs added for a study of the band edges with spin–orbit coupling (methods run: r²SCAN+SOC) used 17 vCPU-minutes.", "A calculation may also rest on runs that weren't added for it."]}}